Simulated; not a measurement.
{"formula": "MnWO4", "space_group": "P2/c", "property": "the elastic constants, and the bulk, shear and Young's moduli", "method": {"name": "small strains, starting from the crystal as relaxed in r²SCAN+U (U = 1.7 eV on Mn and 3 eV on W)", "program": "our DFT code", "run_in": "r²SCAN+U", "as_run": ["Our DFT code strained the relaxed crystal, in r²SCAN+U."], "in_general": "The cell is strained slightly along each independent direction, its atoms are relaxed, and the elastic constants are read from the stresses, in the ground state's own method and magnetic order. The moduli are Hill's means for a dense polycrystal at 0 K. They say how a perfect crystal gives at first, and nothing of when it yields or breaks. Our DFT code, VASP or ABINIT gives the forces and stresses, and our own scripts fit the constants to them. Outside our DFT code they also relax the atoms, and they correct VASP's stress for its cutoff."}, "notes": ["Our DFT code strained the relaxed crystal, in r²SCAN+U."], "values": {"bulk_modulus_in_GPa": 139, "shear_modulus_in_GPa": 55, "Young's_modulus_in_GPa": 145}, "structure": {"cell": {"a": 4.824, "b": 5.771, "c": 5, "beta": 91.1}, "sites": [["Mn", "2e", 0, 0.1816, 0.25], ["W", "2f", 0.5, 0.6799, 0.25], ["O", "4g", 0.2483, 0.1263, 0.6048], ["O", "4g", 0.2898, 0.3969, 0.0578]], "relaxed_in": "r²SCAN+U (U = 1.7 eV on Mn and 3 eV on W)", "starting_structure": "a measured one from the Crystallography Open Database"}, "notes_on_the_results": {"notes": ["Elastic constants in GPa (atoms relaxed under strains of about 1%, x along a and y in the plane of a and b): C₁₁ = 207, C₁₂ = 97.7, C₁₃ = 110, C₂₂ = 188, C₂₃ = 95.7, C₃₃ = 271, C₄₄ = 64.7, C₅₅ = 72.1, C₆₆ = 35.3, C₁₅ = 6.6, C₂₅ = −9.5, C₃₅ = 17.6, C₄₆ = −16.0.", "A polycrystal, by Hill's mean: bulk modulus 139 GPa, shear modulus 54.6 GPa, Young's modulus 145 GPa, Poisson's ratio 0.33."]}, "run_times": {"this_calculation": ["Our DFT code, r²SCAN+U relaxation in a fixed cell for the elastic constants, 9 runs (24 atoms, 72 k-points, spin-polarised): from 26 s (2 steps) to 3.0 min (7 steps) on 16 vCPUs (AMD EPYC), summing to 17 min."]}}